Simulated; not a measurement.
{"formula": "Nb2CrRu", "space_group": "Fm-3m", "property": "optical response and colour of a metal", "method": {"name": "r²SCAN", "program": "dft", "known_error": "In our tests on 21 metals, its reflectance near 633 nm missed the measured one by 4 percentage points in the median, but by 19 to 28 in copper, TiN and AuAl₂, and in an earlier test by 38 in VN."}, "notes": ["The spectrum is that of independent particles, without local fields or spin–orbit coupling. The free electrons' damping isn't calculated, but taken as 0.1 eV. The transitions between bands are smeared by 0.1 eV, and their lifetimes, which would smooth peaks and dips, are left out.", "A reflectance is a flat surface's at normal incidence, and the colour is that of its mirror reflection in daylight. They and ε are means over polarisations. The film is free-standing and has that mean ε, and the sunlight is AM1.5G. The sphere is far smaller than the wavelength, and a value for a range is a mean over photon energy.", "The lowest plasmon is taken as the first energy at which ε₁ rises through zero with an ε₂ under 2, or under 5 if that zero is sharp. The strongest peak of energy loss can lie far higher. Over 8 eV ε₁ often grazes zero, so the plasmon can be many eV wide, and another zero could have counted. Its energy hasn't been tested against measurement.", "The remaining notes are on the crystal's structure and ground state.", "r²SCAN puts the magnetic metals Cr, Fe and Co too low in energy beside many of their compounds, so one that has been made can seem unstable, most of all where that element is among its competing phases."], "values": {"unscreened_plasma_energy_of_free_electrons_eV": 4.21, "lowest_plasmon_eV": 10.75, "interband_onset_eV": null, "reflectance_percent": {"450 nm": 61, "550 nm": 64, "633 nm": 69, "650 nm": 70}, "permittivity_at_633_nm": {"ε1": -9.8, "ε2": 46}, "interband_ε2": {"0.5 eV": 28, "0.75 eV": 57, "1 eV": 38, "1.25 eV": 47, "1.5 eV": 59, "2 eV": 42, "3 eV": 26, "5 eV": 19}, "plasmonic_quality_−ε1/ε2_at_633_nm": 0.22, "colour_CIELAB": {"L*": 84, "a*": 2, "b*": 3, "C*": 4}, "sunlight_absorbed_by_an_opaque_piece_percent": 35, "daylight_through_a_10_nm_film_percent": 11, "absorption_of_a_small_sphere_in_water_um2_per_um3": {"400 to 700 nm": 8.4, "700 to 1350 nm": 2.0}, "mean_interband_ε2_from_800_to_2500_nm": 47}, "structure": {"cell": {"a": 6.249}, "sites": [["Nb", "8c", 0.25, 0.25, 0.25], ["Cr", "4a", 0, 0, 0], ["Ru", "4b", 0.5, 0.5, 0.5]], "relaxed_in": "r²SCAN", "starting_structure": "a calculated one from the Alexandria database"}, "ground_state": {"method": "r²SCAN", "program": "dft", "energy_above_hull_meV_per_atom": 71, "magnetic_order": "none"}, "notes_on_the_results": {"notes": ["The mean ε₁ first rises through zero at 0.48 eV, but with an ε₂ of 41 that is too damped to count as a plasmon. The lowest zero that is sharp, or has little loss, is the plasmon at 10.75 eV.", "Up to 8 eV, the mean ε₂ of the transitions between bands has local peaks of 58 at 0.8 eV, 73 at 1.6 eV and 23 at 4.8 eV. It is already over 1 at 0.3 eV, the lowest energy that is looked at, so no onset is given. A clear window, in which it stays under 1 just above the plasmon, is looked for only where the plasmon lies under 5 eV.", "The absorption of a small sphere of it in water has no strong, clear peak between 0.5 and 5 eV, but rises to 24 μm² per μm³ by 5 eV. The sphere's plasmon needs ε₁ near −3.5 and a small ε₂."]}, "run_times": {"this_property": ["r²SCAN single point with independent-particle optics (4 atoms, 1,024 k-points, 69 bands, k·p interpolation between the k-points): 24 s on 4 vCPUs (AMD EPYC)."]}}